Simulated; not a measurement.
{"step": "SiCl2I2* → SiCl2I* + I*", "face": "CoSi(100)", "about": "Part of a network of reactions for the thermal atomic layer deposition of CoSi on itself. The slab was cut from the crystal at rev-vdW-DF2's lattice (a = 4.419 Å), and is 7.5 Å thick, with its lowest 50% of atoms held and Co and Si outermost. In rev-vdW-DF2 it had the lowest surface energy, by only 1 to 3%, of 29 endings of 6 low-index faces that aren't polar, each in its smallest cell, at chemical potentials midway between those of the film's equilibria with its two neighbouring solids. In rev-vdW-DF2's tests of this slab with Cl, CO and an adatom, a finer k-mesh than the energies' moved an energy of adsorption by up to 0.008 eV (0.5%), a wider cell (where the site was the same) by 0.005 eV (0.3%), and more held layers by 0.01 eV (0.7%), where the percentages are of those energies' mean size. The clean slab has no moment in rev-vdW-DF2, but r²SCAN+rVV10 has a magnetic state that is 20 meV an atom lower, which isn't used.", "method": "Plane-wave PAW DFT in our DFT code. rev-vdW-DF2 made the structures and vibrations, from starts that learned potentials proposed, and r²SCAN+rVV10, optB88-vdW and RPBE are single points on those structures. optB88-vdW is close kin to rev-vdW-DF2, so their agreement shows little, and RPBE has no dispersion, so it binds large fragments too weakly. A star marks what is adsorbed. Each fragment is alone in its cell on a clean face, where a film that grows is crowded and rough. Energies are electronic, with no zero-point energy unless they say so. The slab is Co48Si48, with its lowest 48 atoms held, in a cell of 1.17 nm² by 25 Å, with a dipole correction. Its k-mesh is 2×2 shifted for structures and 3×3 for energies, which are extrapolated from a Gaussian smearing of 0.2 eV. Each energy had a search for lower electronic states. rev-vdW-DF2's also tested for a magnet, and the other methods have spin only where it found one. Wavenumbers are with the slab held still, so by the reduced mass the stretch of a bond to one of its atoms is too low, by up to about half where that atom is much the lighter. Reactants and products are each at their lowest found, and apart, from runs that aren't among those timed here. For a metal complex that any cycle doses, a whole silane, H2, O2, O3 and N2O, that is only among the forms in which it lands from the gas. Free molecules and solids were relaxed in rev-vdW-DF2 too, in cells and meshes of their own, and each method has one cutoff for them and the slab. Atoms count as bonded within 1.22 times the sum of their covalent radii plus 0.1 Å, and hollows of different stacking aren't told apart.", "search": "The learned potential PET-MAD began 18 scans and 40 guesses with the bonds half made, and refined the lowest, which it also tried at 24 other places. Another learned potential climbed from 32 copies of the lowest tops. DFT tried 2 of the lowest paths, and a lower one may exist. Moves between sites and conformers are taken to be faster than the step. One calculator jumped between all these structures, which is the likely cause of any warning on its trajectory's energy.", "known_errors": ["Against 15 barriers of small molecules on Ru, Rh, Ir and NiAl, derived from measurements (three are those of functionals that match molecular beams, one of them RPBE), the mean absolute error was 0.41 eV (46% of the mean size) in rev-vdW-DF2, 0.50 (55%) in r²SCAN+rVV10, 0.35 (39%) in optB88-vdW and 0.16 (18%) in RPBE. On average rev-vdW-DF2 put the 7 from the gas 0.56 eV (77%) too low, the 5 splittings on the surface 0.29 eV (31%) too low and the 3 recombinations 0.28 eV (22%) too high. In rev-vdW-DF2, 29 differences between them of over 0.2 eV (0.87 on average) were 58% off, and 86% had the right sign. So rev-vdW-DF2 missed our pass mark (0.2 eV and 25%, with differences under 50% off and 85% right in sign). RPBE met it. Trends between faces are barely tested. No measured case had a halogen, a precursor or a large ligand, or was on Mo or a silicide.", "A random 162 steps were searched again on PET-MAD alone, about three times as hard and from another seed. In rev-vdW-DF2 its top was over 0.1 eV lower (about 14% of a typical barrier) in 24, and that much higher in 11. Only 10 of the lower ones were converged saddles that lead to the products, and those were at most 0.5 eV lower.", "As a test of the program alone, VASP made r²SCAN+rVV10 single points on the same structures for 1099 steps of smaller fragments without spin. Its barriers differed from our DFT code's by a mean 0.004 eV (0.6% of their mean size), and by at most 0.03."], "outcome": "The top is a saddle that was converged on DFT's forces, with a negative curvature along its mode. DFT relaxations from its two sides gave the structures before and after it. Those could stop at 0.05 eV/Å, so either may be a shelf and no true minimum.", "top_above_the_reactants_eV": {"rev-vdW-DF2": 0.11, "r²SCAN+rVV10": 0.21, "optB88-vdW": 0.11, "RPBE": 0.14, "range": "0.10 eV, 70% of their mean size (0.10 eV without RPBE)"}, "top_above_the_free_molecule_eV": {"rev-vdW-DF2": -1.34, "r²SCAN+rVV10": -1.38, "optB88-vdW": -1.38, "RPBE": -0.07, "range": "1.31 eV, 126% of their mean size (0.04 eV without RPBE)", "signs": "agree"}, "reaction_energy_eV": {"rev-vdW-DF2": -1.52, "r²SCAN+rVV10": -1.55, "optB88-vdW": -1.51, "RPBE": -1.46, "range": "0.09 eV, 6% of their mean size (0.04 eV without RPBE)", "signs": "agree"}, "rates": {"about": "By transition-state theory, at kT/h over the highest in free energy of the top and the two sides, with no tunnelling, diffusion or count of equivalent paths. Where two fragments meet, a constant is per site, and is to be multiplied by both coverages. The adsorbate's atoms vibrate harmonically on a rigid slab, with imaginary modes and those under 50 cm⁻¹ raised to that, which understates the entropy of what is loosely bound.", "°C": [200, 300, 400], "forward": {"rev-vdW-DF2_zero_point_change_to_the_top_eV": -0.02, "rev-vdW-DF2_prefactor_over_the_top_at_300_°C_per_s": "4.5e+12", "log10_rate_constant_per_s": {"rev-vdW-DF2": [11.6, 11.8, 12.0], "r²SCAN+rVV10": [10.6, 10.9, 11.2], "optB88-vdW": [11.7, 11.9, 12.0], "RPBE": [11.4, 11.6, 11.8], "range": [1.1, 1.0, 0.8], "range_without_RPBE": [1.1, 1.0, 0.8]}}, "backward": {"rev-vdW-DF2_zero_point_change_to_the_top_eV": -0.01, "rev-vdW-DF2_prefactor_over_the_top_at_300_°C_per_s": "3.2e+12", "log10_rate_constant_per_s": {"rev-vdW-DF2": [-4.8, -1.8, 0.3], "r²SCAN+rVV10": [-6.2, -3.0, -0.7], "optB88-vdW": [-4.7, -1.7, 0.4], "RPBE": [-4.5, -1.5, 0.6], "range": [1.7, 1.5, 1.3], "range_without_RPBE": [1.5, 1.3, 1.1]}}, "from_the_gas": {"about": "Of an ideal gas that is trapped at every collision, and then either leaves or takes this step, on 15 sites a nm².", "collisions_per_site_and_s_at_10_Pa": [4300.0, 3900.0, 3600.0], "log10_chance_per_collision": {"rev-vdW-DF2": [0.0, 0.0, 0.0], "r²SCAN+rVV10": [0.0, 0.0, 0.0], "optB88-vdW": [0.0, 0.0, 0.0], "RPBE": [-4.5, -4.4, -4.4], "range": [4.5, 4.4, 4.4], "range_without_RPBE": [0.0, 0.0, 0.0]}}}, "in_rev-vdW-DF2": {"apart": {"SiCl2I2*": "I to 1 Co (×2)", "SiCl2I*": "Si to 1 Co; I to 1 Co", "I*": "I to 1 Co and 1 Si"}, "along_the_path": {"before": {"eV_against_the_top_on_the_structures_mesh": -0.08, "parting_Si2–I5_Å": 2.52, "bonded": "I to 1 Co (×2)"}, "top": {"eV_against_the_top_on_the_structures_mesh": 0.0, "parting_Si2–I5_Å": 2.62, "bonded": "I to 1 Co (×2)"}, "after": {"eV_against_the_top_on_the_structures_mesh": -0.91, "parting_Si2–I5_Å": 4.17, "bonded": "Si to 1 Si; Cl to 1 Co; I to 1 Co; I to 1 Co and 1 Si"}}, "at_the_top": {"bonds_to_the_slab_Å": {"I4–Co(s)": [2.55], "I5–Co(s)": [2.54]}, "own_bonds_Å": {"Cl1–Si2": 2.08, "Si2–Cl3": 2.07, "Si2–I4": 2.61, "Si2–I5": 2.62}, "bader_charge_e": -0.1, "bader_charges_e": {"Cl1": -0.72, "Si2": 1.76, "Cl3": -0.72, "I4": -0.21, "I5": -0.21}, "work_function_eV": {"clean": 4.79, "with_it": 4.85}, "d_band_centre_of_the_bonded_atoms_when_clean_eV": -1.05, "largest_move_of_a_slab_atom_Å": 0.12, "wavenumbers_cm-1": "49i 23 27 31 39 66 76 94 95 117 121 194 313 464 514", "structure_Å": "Cl1 0.00 0.00 5.29; Si2 -0.35 -0.32 3.27; Cl3 -1.83 -1.76 3.19; I4 -1.29 2.01 2.56; I5 1.97 -1.32 2.56; Co(s) -1.37 1.78 0.03; Co(s) 1.79 -1.38 0.02"}}, "notes": ["SiCl2I2* is taken as it lands from the gas, with no full bond from its Si to the slab. A form with one may be much lower, and may be the one in which it lands on another face."], "run_times": ["a search for a fragment's poses with the learned potential PET-MAD (101 atoms): 799 s on 16 vCPUs (Intel Xeon).", "a search for a step's saddles with the learned potential PET-MAD (101 atoms): 1,569 s on 16 vCPUs (AMD EPYC).", "rev-vdW-DF2 search for a saddle and its ends in our DFT code, with the learned potential PET-MAD choosing the steps (101 atoms): 909 s on 16 vCPUs (Intel Xeon).", "rev-vdW-DF2 relaxation of a slab in our DFT code (96 atoms): 26 s on 16 vCPUs (AMD EPYC).", "rev-vdW-DF2 single point on a slab in our DFT code, with a search for lower electronic states, 3 runs (96 to 101 atoms): 18 to 476 s each on 16 vCPUs (AMD EPYC).", "r²SCAN+rVV10 single point on a slab in our DFT code, with a search for lower electronic states, 2 runs (96 to 101 atoms): 173 to 217 s each on 16 vCPUs (AMD EPYC, Intel Xeon).", "optB88-vdW single point on a slab in our DFT code, with a search for lower electronic states, 2 runs (96 to 101 atoms): 42 to 176 s each on 16 vCPUs (AMD EPYC, Intel Xeon).", "RPBE single point on a slab in our DFT code, with a search for lower electronic states, 2 runs (96 to 101 atoms): 36 to 45 s each on 16 vCPUs (AMD EPYC).", "searches for saddles and their ends with a learned potential, and not DFT (101 atoms): 15 s on one shared H100.", "rev-vdW-DF2 force constants of an adsorbate by finite differences in our DFT code (101 atoms): 483 s on 16 vCPUs (AMD EPYC)."]}